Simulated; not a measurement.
{"formula": "KNaMoS4", "space_group": "P2_1/m", "property": "relaxed structure and formation energy", "method": {"name": "r²SCAN+rVV10", "program": "dft"}, "notes": ["A learned potential took the relaxation's first steps, and DFT finished it. No distortion of lower symmetry was looked for, except any that an order of spins or orbitals brings, so the crystal may be unstable against one.", "The hull is built from a list of measured and predicted phases of these elements, in the same method. Most of those were relaxed by a learned potential and then loosely by DFT, which in a few left the potential's cell as it was.", "In our tests the cohesive energies of 22 transition metals missed by 0.4 eV per atom on average, and a compound carries its elements' errors in proportion.", "A label such as S1 counts that element's sites, in the structure's order.", "The formation energy is relative to bcc K, bcc Na, bcc Mo and orthorhombic S₈.", "Our list of phases has no other structure of this formula, so none was compared.", "The gap in r²SCAN+rVV10 is typically 20 to 30% too narrow, by our tests."], "structure": {"cell": {"a": 6.575, "b": 6.805, "c": 8.565, "beta": 108}, "sites": [["K", "2e", 0.2241, 0.25, 0.4297], ["Na", "2e", 0.2705, 0.25, 0.9516], ["Mo", "2e", 0.7088, 0.25, 0.8115], ["S", "2e", 0.8992, 0.25, 0.069], ["S", "2e", 0.9091, 0.25, 0.6481], ["S", "4f", 0.5044, 0.0054, 0.2383]], "relaxed_in": "r²SCAN+rVV10", "before_relaxation": {"source": "a calculated one from the Alexandria database", "space_group": "P2_1/m", "cell": {"a": 6.741, "b": 6.963, "c": 8.787, "beta": 107.61}, "sites": [["K", "2e", 0.2258, 0.25, 0.4303], ["Na", "2e", 0.2721, 0.25, 0.9525], ["Mo", "2e", 0.7143, 0.25, 0.8137], ["S", "2e", 0.8987, 0.25, 0.0655], ["S", "2e", 0.9144, 0.25, 0.6553], ["S", "4f", 0.4944, 0.002, 0.235]]}}, "values": {"formation_energy_eV_per_atom": -1.024, "energy_above_hull_meV_per_atom": 30, "cohesive_energy_eV_per_atom": 3.93, "band_gap_eV": 1.52, "gap_is_direct": false, "least_direct_gap_eV": 1.57, "density_g_per_cm3": 2.61, "volume_Å3_per_atom": 26.03, "magnetic_order": "none", "dimensions_of_bonding": 3, "is_polar": false, "nearest_neighbours_Å": {"Mo–S": 2.17, "Na–S": 2.91, "K–S": 3.17}, "neighbours": {"K": "8 S at 3.17 to 3.53 Å", "Na": "8 S (6 at 2.91 to 3.06 and 2 at 3.57 Å) and 2 Mo at 3.45 and 3.51 Å [1 more S at 3.94 Å]", "Mo": "4 S (1 at 2.17, 2 at 2.19 and 1 at 2.20 Å) [MoS₄ tetrahedron, angles 105 to 112°]", "S1": "1 Mo at 2.17 Å, 3 Na (1 at 2.91 and 2 at 3.57 Å) and 1 K at 3.17 Å", "S2": "1 Mo at 2.20 Å, 1 Na at 2.93 Å and 3 K (1 at 3.19 and 2 at 3.53 Å)", "S3": "1 Mo at 2.19 Å, 2 Na at 2.97 and 3.06 Å and 2 K at 3.27 and 3.34 Å"}, "shortest_distances_of_other_pairs_Å": {"K–Mo": 3.8}, "lowest_mixture_of_other_formulas": [{"formula": "K2MoS4", "space_group": "Pnma", "share_of_atoms": 0.5, "formation_energy_eV_per_atom": -1.107, "structure_is_from": "the Materials Project"}, {"formula": "Na2S2", "space_group": "P6_3/mmc", "share_of_atoms": 0.286, "formation_energy_eV_per_atom": -1.01, "structure_is_from": "the Materials Project"}, {"formula": "MoS2", "space_group": "P6_3/mmc", "share_of_atoms": 0.214, "formation_energy_eV_per_atom": -0.991, "structure_is_from": "the Materials Project"}], "energy_above_that_mixture_meV_per_atom": 30}, "notes_on_the_results": {"notes": ["Through its 8 S, Na shares edges with 4 Na and 4 Mo, and corners with 2 Na. Through its 4 S, Mo shares edges with 4 Na. That count leaves out K.", "No moments survive from a start with parallel spins.", "The band gap is indirect, from a point near k = (0.37, 0, −0.3) to Γ. The least direct gap lies at Γ. Here k is in the reciprocal axes of the conventional cell."], "on_the_method": {"known_error": "On compounds with a large volume per atom in our tests, it missed measured formation enthalpies by 0.06 eV per atom and volumes by 1.7% on average. Its competing phases and elements may have used any of our builds. Put on one zero, their energies agreed within 0.13 meV per atom in nine of ten, but about one magnetic run in fifty ended in another state."}}, "run_times": {"relaxation_and_ground_state": ["The learned potential PET-MAD, first guess at the structure, which DFT may not use (14 atoms): 14 s on 4 vCPUs (Intel Xeon).", "r²SCAN+rVV10 single point (14 atoms, 24 k-points, spin-polarised): 21 s on 4 vCPUs (Intel Xeon).", "r²SCAN+rVV10 single point (14 atoms, 120 k-points): 6 s on 16 vCPUs (Intel Xeon).", "r²SCAN+rVV10 relaxation (14 atoms, 24 k-points, 7 steps): 11 s on 16 vCPUs (Intel Xeon).", "r²SCAN+rVV10 single point with band energies, 2 runs (14 atoms, 24 k-points): 5 s (bands at 35 k-points) and 10 s (bands at 85 k-points) on 16 vCPUs (Intel Xeon).", "r²SCAN+rVV10 single point with band energies (14 atoms, 24 k-points, bands at 10 k-points): 15 s on 4 vCPUs (Intel Xeon).", "Together these used 12 vCPU-minutes."]}}